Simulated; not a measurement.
{"formula": "K3GdAs2S8", "space_group": "C2/c", "property": "effective masses", "method": {"name": "r²SCAN+rVV10 without spin–orbit coupling or phonons, as the bare bands' conductivity masses, averaged over each edge's carriers at 300 K", "program": "The DFT code and BoltzTraP2 26.3.1", "known_error": "We have no test on magnets, whose masses depend strongly on the functional."}, "notes": ["A carrier's mass is the harmonic mean over directions.", "The distance to the next band is the least at one k-point, among the states within 0.1 eV of the edge.", "A density-of-states mass is that of one band with both spins which would hold as many carriers.", "Spin–orbit coupling on its heavy atoms can change the masses markedly.", "The moments are held in their order, which a real crystal may have lost at 300 K. Another order, even of nearly the same energy, can halve or double a heavy mass.", "Coordinates of k are in the reciprocal axes of the conventional cell.", "The remaining notes are on the crystal's structure and ground state.", "The gap in r²SCAN+rVV10 is typically 20 to 30% too narrow, by our tests.", "r²SCAN+rVV10 can choose the wrong magnetic order, or give one to a crystal that really has none."], "caution": "The crystal's structure or ground state is in some doubt; see the notes after the results.", "structure": {"cell": {"a": 10.343, "b": 18.551, "c": 8.746, "beta": 116.52}, "sites": [["K", "4a", 0, 0, 0], ["K", "4e", 0, 0.236, 0.25], ["K", "4e", 0, 0.4951, 0.25], ["Gd", "4e", 0, 0.7436, 0.25], ["As", "8f", 0.2192, 0.3781, 0.1034], ["S", "8f", 0.0122, 0.3568, 0.5186], ["S", "8f", 0.182, 0.1759, 0.65], ["S", "8f", 0.2001, 0.172, 0.0626], ["S", "8f", 0.246, 0.0085, 0.8726]], "relaxed_in": "r²SCAN+rVV10", "starting_structure": "a measured one from the Crystallography Open Database"}, "values": {"electron_mass_mₑ": 1.1, "electron_masses_by_direction_mₑ": {"at 31° from the normal to the ab plane": 0.81, "at 31° from a": 1.1, "along b": 1.6}, "electron_density_of_states_mass_mₑ": 0.98, "effective_density_of_conduction_states_at_300_K_per_cm3": 2.4e+19, "conduction_bottom_at": "Γ", "distance_to_the_next_conduction_band_of_its_spin_eV": 0.29, "distance_to_the_conduction_bottom_of_the_other_spin_eV": 0.0, "hole_mass_mₑ": 1.4, "hole_masses_by_direction_mₑ": {"at 9° from the normal to the bc plane": 0.96, "along b": 1.0, "at 9° from c": 4.9}, "hole_density_of_states_mass_mₑ": 1.3, "effective_density_of_valence_states_at_300_K_per_cm3": 3.6e+19, "valence_top_at": "zone-boundary point k = (0, 1, 0)", "distance_to_the_next_valence_band_of_its_spin_eV": 0.13, "distance_to_the_valence_top_of_the_other_spin_eV": 0.02}, "ground_state": {"method": "r²SCAN+rVV10", "program": "dft", "energy_above_hull_meV_per_atom": 0, "magnetic_order": "ferromagnetic", "kind_of_order_is_decided_in_this_method": false}, "notes_on_the_results": {"notes": ["The remaining notes are on the crystal's structure and ground state.", "The magnetic order is undecided, since the lowest states are too close to rank with confidence."]}, "run_times": {"this_property": ["r²SCAN+rVV10 single point with band energies, 5 runs (28 atoms, 48 k-points, spin-polarised): from 2.2 min (bands at 27 k-points) to 11 min (bands at 187 k-points) on 16 vCPUs (AMD EPYC), summing to 29 min.", "BoltzTraP2, band interpolation and Boltzmann transport (28 atoms, 16 bands, 434 irreducible k-points): 7 s on 4 vCPUs (AMD EPYC).", "Together these used 7.6 vCPU-hours."]}}